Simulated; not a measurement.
{"film": "amorphous In–Ga–Zn oxide (In:Ga:Zn = 1:1:4)", "defect": "an oxygen vacancy", "method": "Plane-wave PAW DFT in VASP 6.6.1, with the potentials In_d, Ga_d_GW, Zn, O and H, at 450 eV, in a periodic amorphous cell of about 72 metal atoms, made self-consistent at the one k-point (¼, ¼, ¼). Each run begins with a rough one in PBEsol, which in a charged cell gives a BRMIX warning, as it starts from neutral atoms. Every run is a single point at a structure that r²SCAN relaxed in our DFT code, in a cell that a learned potential had quenched. A defect's structure is a minimum from a search about one site. It needn't be the lowest there, nor its charge the stable one. The cell has one defect for about 100 O, and a uniform background cancels any charge. Its O are matched to the perfect film's by the least movement, which also names any vacant site, and a distance from the defect is from the nearest of that site and its H. r²SCAN and LAK are meta-GGAs, and HSE06 is a screened hybrid. A shift is a core electron's binding energy, as XPS sees it, less its element's mean in the perfect cell. An initial-state shift has no hole, and is that of the depth of r²SCAN's 1s level, for the metals too. A shift with the hole comes from the cost in total energy of taking an electron from one atom's O 1s, In 3d, Ga 2p or Zn 2p shell and out of the cell, while the valence electrons relax, without spin, and the atoms and the other core electrons are held. That cost less the 1s level's depth is set against its mean over eight O, or two atoms of that metal, drawn at random from the perfect cell, and the difference is added to the initial-state shift. A defect's cell is aligned with the perfect one on the levels of the half of the atoms that lie furthest from the defect. The atoms described are any hydroxyl's O, the nearest metal to any H on metal and, where electrons are trapped, the nearby metal or pair of metals whose spheres gain most s electrons in r²SCAN. Beside an H, those must also match the metals that hold the electrons in our DFT code. If that leaves no O or no metal, the most changed one is added, which is that within 4 Å whose 1s level the defect moves most, up or down. In, Ga and Zn count as bonded to O within 2.65, 2.35 and 2.5 Å, and to H within 2.45, 2.2 and 2.25, and H to O within 1.3.", "film's_making": "The film is modelled by 6 cubic, periodic and stoichiometric cells of 156 atoms, with no surface and no hydrogen of their own. A learned potential cooled each from a melt, at 10 K/ps from 1,900 to 700 K, at no pressure. 2 more of this film's cells were dropped for beginning to crystallise. r²SCAN relaxed the cells to zero pressure, though a cube keeps a shear stress of about 1 GPa, and aged them: it put a vacancy (neutral, and +2) or a proton at each O, or a hydride beside each metal atom, relaxed, undid that and relaxed again, and kept any form that was over 0.04 eV lower with no O–O or metal–metal bond. A wider search can still find lower ones. A sputtered or ALD film isn't made so, and its structure may differ.", "known_errors": "An initial-state shift can have the wrong sign beside a defect: in our first 450 or so defects, r²SCAN's hole added 0.4 to 1.0 eV at a hydroxyl, and took 0.3 to 1.0 eV from a metal with trapped electrons, 0.2 ± 0.1 from a hydride's metal and 0.1 ± 0.2 from an O beside a vacancy. Beside a charged defect that was alone, with no free carriers, the shifts would be roughly 0.2 eV higher for each positive charge and lower for each negative one, which can be 100% of them, and that isn't added. The few drawn atoms leave the zero of the shifts with a hole unsure by about 0.04 eV, or 8% of a shift of 0.5 eV. In five defects' cells, a cutoff of 600 eV or four k-points moved r²SCAN's shifts by at most 0.01 eV, or 2% of their mean size. Between gases, such shifts were within about 5% of those of PySCF with all electrons, though each metal had only two or three gases. No larger cell was tried, and no second code has repeated a film.", "lab_check": "Against hydroxyls' measured O 1s shifts in eight crystalline hydroxides and oxyhydroxides, r²SCAN's were 14% (0.16 eV) off on average, mostly too small, which passes our bar of 25%. LAK's and HSE06's were 12% off. In amorphous InGaZnO₄, ZnGa₂O₄ and ZnAl₂O₄, seven separations of O 1s from a metal's line, less the same in that metal's own oxide, were 92% (0.23 eV) off in r²SCAN, which misses that bar, though the sources themselves scatter by 0.1 to 0.3 eV. The shifts of metal–metal bonds in GaSe and InSe had the right sign and were 33% too small, but are too few for a test. No shift at a vacancy or a hydride was checked.", "series": "XPS shifts: oxygen vacancies in amorphous In–Ga–Zn oxide (In:Ga:Zn = 1:1:4)", "cell": {"name": "cell 1, site 80", "atoms_with_no_defect": "In12 Ga12 Zn48 O84", "side_Å": 12.49, "film's_density_g/cm³": 5.7}, "charge": "+2", "metals_about_the_vacant_site_in_the_perfect_film": "InGaZn", "atoms_within_4_Å_of_the_defect_or_described_below,_by_their_numbers_in_this_cell,_xyz_in_Å": "the vacant site: 0.00 0.00 0.00; O 81: -0.06 -1.10 -1.35; Ga 22: 0.43 -1.83 0.23; In 7: -0.76 0.90 1.77; O 100: -0.32 -1.19 1.80; Zn 48: 0.96 0.48 -2.00; O 109: 1.51 1.57 1.34; O 79: 2.25 -1.59 0.45; O 121: 1.36 2.30 -1.41; O 139: -2.75 0.05 1.51; O 85: -1.35 2.73 0.93; Zn 59: 2.79 -0.11 1.66; Zn 52: -0.32 3.16 -0.75; Ga 13: 2.58 2.45 -0.01; O 142: -0.22 0.47 -3.54; O 134: -1.83 2.61 -1.82; O 136: 2.70 -0.18 -2.49; Zn 35: 2.93 -1.80 -1.38; O 97: 0.47 -3.70 0.30; O 133: -3.26 -1.53 -1.12; In 3: -0.52 -1.67 -3.34; Ga 15: -3.90 -0.22 0.03; Ga 16: -1.68 1.52 -3.26; O 89: 1.95 -0.27 3.48", "about_this_form": ["The film doesn't go back once this defect is undone, so its changes include a lasting rearrangement."], "atoms": [{"line": "O 1s of atom 97", "is": "the most changed O within 4 Å", "neighbours_(and_how_many_O_each_metal_has)": "Ga at 1.87 Å (4 O), Zn at 1.95 Å (4 O), Zn at 2.03 Å (5 O), Zn at 2.20 Å (5 O)", "from_the_defect_Å": 3.74, "in_the_perfect_film": "Zn at 1.92 Å (4 O), Ga at 1.96 Å (5 O), Zn at 1.96 Å (5 O), Zn at 2.24 Å (5 O)", "moved_from_there_Å": 0.26, "initial-state_shift_in_r²SCAN_eV": 0.66, "of_which_the_change_from_the_perfect_film_eV": 0.88, "shift_with_the_hole_eV": {"r²SCAN": 0.63, "LAK": 0.64, "HSE06": 0.68}}, {"line": "In 3d of atom 7", "is": "the most changed metal within 4 Å", "neighbours": "O at 2.08, 2.10, 2.14, 2.18 and 2.41 Å; nearest metal Zn at 3.23 Å", "from_the_defect_Å": 2.12, "in_the_perfect_film": "O at 2.06, 2.11, 2.12, 2.15 and 2.29 Å; nearest metal Ga at 3.15 Å", "moved_from_there_Å": 0.25, "initial-state_shift_in_r²SCAN_eV": 0.53, "of_which_the_change_from_the_perfect_film_eV": 0.51, "shift_with_the_hole_eV": {"r²SCAN": 0.47, "LAK": 0.49, "HSE06": 0.55}}], "other_atoms_within_4_Å": {"columns": "the atom (and its neighbours), its distance from the defect in Å, its initial-state shift in r²SCAN, and the change in that from the perfect film, in eV", "rows": ["O 81 (InGaZn, was InGaZn2) 1.74 0.22 0.18", "Ga 22 (4 O, was 5 O) 1.90 0.14 0.17", "O 100 (In2Ga, was In3Ga) 2.18 0.66 0.55", "Zn 48 (4 O) 2.27 -0.03 0.20", "O 109 (InGaZn2, was GaZn2) 2.56 0.54 0.30", "O 79 (GaZn3, was InGaZn2) 2.79 0.12 0.41", "O 121 (GaZn3) 3.02 0.83 0.20", "O 139 (In2Ga) 3.14 0.25 0.26", "O 85 (InZn3) 3.18 0.36 0.18", "Zn 59 (4 O) 3.25 0.25 0.23", "Zn 52 (4 O) 3.26 -0.02 -0.06", "Ga 13 (4 O) 3.56 0.30 0.24", "O 142 (InGaZn) 3.58 -0.09 -0.14", "O 134 (GaZn3) 3.67 -0.10 -0.08", "O 136 (Zn4) 3.67 -0.21 -0.28", "Zn 35 (4 O) 3.70 -0.22 -0.16", "O 133 (InGaZn) 3.77 0.03 -0.22", "In 3 (5 O) 3.77 -0.01 -0.18", "Ga 15 (4 O) 3.91 0.20 0.02", "Ga 16 (4 O) 3.97 -0.19 -0.10", "O 89 (InZn3) 3.99 0.00 0.22"]}, "initial-state_shifts_in_r²SCAN_of_the_cell's_83_O": {"mean_change_from_the_perfect_film_of_the_13_within_4_Å_eV": 0.19, "greatest_eV": {"here": 0.83, "at_the_same_sites_in_the_perfect_film": 0.8}, "number_over_+0.8_eV": {"here": 1, "at_the_same_sites_in_the_perfect_film": 1}}, "rough_addition_to_the_shifts_beside_the_defect_if_it_were_alone,_with_no_background_or_free_carriers,_as_a_point_charge_in_the_film's_calculated_static_permittivity_eV": 0.44, "mean_seconds_for_one_hole_on_16_vCPUs,_with_the_last_two_starting_from_r²SCAN's_orbitals": {"the start in PBEsol": 259, "r²SCAN": 444, "LAK": 545, "HSE06": 2550}, "run_times": ["r²SCAN ground state, with core levels and field gradients, in VASP, 2 runs (155 to 156 atoms): 695 to 739 s each on 16 vCPUs (AMD EPYC, Intel Xeon).", "single points with a core hole in r²SCAN, then LAK, then HSE06, in VASP, 2 runs (155 atoms): 3,797 to 3,801 s each on 16 vCPUs (AMD EPYC).", "LAK ground state, with core levels and field gradients, in VASP (155 atoms): 616 s on 16 vCPUs (Intel Xeon).", "HSE06 ground state, with core levels and field gradients, in VASP (155 atoms): 3,050 s on 16 vCPUs (Intel Xeon)."]}